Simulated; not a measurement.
{"formula": "RbGeH3", "space_group": "P2_1/m", "property": "relaxed structure and formation energy", "method": {"name": "r²SCAN", "program": "dft", "known_error": "On compounds other than oxides and halides in our tests, it missed measured formation enthalpies by 0.06 eV per atom and volumes by 1.6% on average. Its competing phases and elements may have used any of our builds. Put on one zero, their energies agreed within 0.13 meV per atom in nine of ten, but about one magnetic run in fifty ended in another state."}, "notes": ["A learned potential took the relaxation's first steps, and DFT finished it. No distortion of lower symmetry was looked for, except any that an order of spins or orbitals brings, so the crystal may be unstable against one.", "The hull is built from a list of measured and predicted phases of these elements, in the same method. Most of those were relaxed by a learned potential and then loosely by DFT, which in a few left the potential's cell as it was.", "The formation energy leaves out zero-point energy, which matters with so much hydrogen.", "A label such as H1 counts that element's sites, in the structure's order.", "The formation energy is relative to bcc Rb, diamond Ge and H₂ molecules.", "The gap in r²SCAN is typically 20 to 30% too narrow, by our tests."], "structure": {"cell": {"a": 4.961, "b": 5.593, "c": 7.283, "beta": 110.74}, "sites": [["Rb", "2e", 0.1387, 0.25, 0.2508], ["Ge", "2e", 0.3828, 0.25, 0.8187], ["H", "2e", 0.7129, 0.25, 0.8377], ["H", "4f", 0.3061, 0.0434, 0.6553]], "relaxed_in": "r²SCAN", "before_relaxation": {"source": "a calculated one, made by putting other elements into a structure from the Materials Project or the Crystallography Open Database and relaxing it with the learned potential PET-OMat", "space_group": "P2_1/m", "cell": {"a": 4.972, "b": 5.724, "c": 7.283, "beta": 108.77}, "sites": [["Rb", "2e", 0.1373, 0.25, 0.2564], ["Ge", "2e", 0.3885, 0.25, 0.8292], ["H", "2e", 0.7163, 0.25, 0.8362], ["H", "4f", 0.3088, 0.0469, 0.6648]]}}, "values": {"formation_energy_eV_per_atom": -0.191, "energy_above_hull_meV_per_atom": 0, "cohesive_energy_eV_per_atom": 2.52, "band_gap_eV": 2.71, "gap_is_direct": false, "least_direct_gap_eV": 2.93, "density_g_per_cm3": 2.83, "volume_Å3_per_atom": 18.9, "magnetic_order": "none", "dimensions_of_bonding": 3, "is_polar": false, "nearest_neighbours_Å": {"Ge–H": 1.59, "Rb–H": 3.0}, "neighbours": {"Rb": "9 H (3 at 3.00, 4 at 3.02 and 2 at 3.07 Å)", "Ge": "3 H (1 at 1.59 and 2 at 1.60 Å) [GeH₃ trigonal pyramid]", "H1": "1 Ge at 1.59 Å and 3 Rb (1 at 3.00 and 2 at 3.02 Å)", "H2": "1 Ge at 1.60 Å and 3 Rb (1 at 3.00, 1 at 3.02 and 1 at 3.07 Å)"}, "shortest_distances_of_other_pairs_Å": {"Rb–Ge": 3.72, "Ge–Ge": 3.74}, "lowest_mixture_of_other_formulas": [{"formula": "RbGeH2", "space_group": "C2", "share_of_atoms": 0.8, "formation_energy_eV_per_atom": -0.193, "structure_is_from": "Alexandria"}, {"formula": "H2", "share_of_atoms": 0.2}], "energy_above_that_mixture_meV_per_atom": -36}, "notes_on_the_results": {"notes": ["Another structure of this formula, one built by analogy with a form of KSiH₃, in space group Pnma, lies 1 meV per atom below the crystal, which counts as a tie, and has nearly the same volume.", "No moments survive from a start with parallel spins.", "The band gap is indirect, from Γ to the zone-boundary point k = (0, 0, 0.5). The least direct gap lies at Γ. Here k is in the reciprocal axes of the conventional cell."]}, "run_times": {"relaxation_and_ground_state": ["The learned potential PET-MAD, first guess at the structure, which DFT may not use (10 atoms): 16 s on 4 vCPUs (AMD EPYC).", "r²SCAN single point (10 atoms, 48 k-points, spin-polarised): 6 s on 4 vCPUs (AMD EPYC 9R45).", "r²SCAN relaxation, 3 runs (10 atoms): from 10 s (48 k-points, 6 steps) to 19 s (200 k-points, 2 steps) on 4 vCPUs (Intel Xeon), summing to 46 s.", "r²SCAN single point with band energies, 2 runs (10 atoms, 48 k-points): 11 s (bands at 121 k-points) and 11 s (bands at 30 k-points) on 4 vCPUs (Intel Xeon 6975P-C).", "Together these used 6.0 vCPU-minutes."]}}